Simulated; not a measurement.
{"material": "amorphous Mo₅₂Zr₃₆Co₁₂", "nominal_atomic_percent": {"Co": 12.0, "Mo": 52.0, "Zr": 36.0}, "how_its_cells_were_made": "The learned potential PET-OMat-S 1.0 cooled 6 melts of about 100 atoms (starting temperature 2000 to 2300 K) at 16 to 18 K/ps, with its pressure corrected to DFT's, to 45% of their starting temperature, and then to 300 K in a few ps. VASP, in r²SCAN at one k-point, with collinear spin from a ferromagnetic start, then relaxed each glass's atoms and volume at 0 K. So fast a quench leaves more disorder than a real glass has, and the composition may really crystallise or unmix.", "cell": "Number 1 of 6. One cell's values scatter about the glass's.", "atoms_in_the_cell": {"Co": 12, "Mo": 52, "Zr": 36}, "structure": {"method": "A learned potential's quench, relaxed in r²SCAN by VASP.", "cubic_cell_side_angstrom": 12.123, "positions_angstrom": {"Co": [[11.4, 7.57, 11.56], [0.39, 5.88, 1.72], [5.77, 2.32, 8.53], [10.74, 5.34, 9.83], [6.75, 5.54, 4.32], [9.19, 7.43, 1.16], [7.63, 2.04, 2.1], [0.38, 6.76, 4.14], [1.43, 2.79, 11.15], [10.19, 9.56, 9.8], [5.73, 1.92, 0.14], [1.18, 0.43, 2.31]], "Mo": [[8.44, 7.18, 5.56], [5.85, 9.04, 7.03], [0.14, 1.75, 4.09], [7.05, 7.06, 2.44], [8.55, 4.4, 2.67], [7.49, 5.88, 0.1], [11.01, 2.73, 6.12], [10.69, 1.24, 8.36], [0.96, 0.79, 9.78], [1.64, 5.87, 8.12], [11.27, 4.3, 3.62], [4.37, 4.36, 5.04], [0.21, 0.43, 0.04], [5.44, 6.57, 6.2], [10.14, 8.88, 6.91], [5.37, 9.81, 9.56], [6.23, 8.38, 4.49], [8.86, 9.33, 2.91], [0.13, 3.6, 8.43], [5.02, 6.39, 0.42], [7.83, 10.64, 10.35], [4.11, 8.5, 11.25], [10.89, 8.82, 4.57], [3.75, 7.75, 7.93], [8.02, 0.07, 3.56], [6.09, 6.85, 9.52], [7.95, 8.72, 8.6], [0.04, 9.98, 11.5], [6.42, 11.53, 7.89], [3.52, 11.16, 2.84], [2.57, 6.37, 5.67], [4.46, 8.72, 2.07], [2.55, 10.99, 10.65], [8.93, 4.46, 5.37], [1.9, 10.35, 1.17], [8.98, 7.42, 10.63], [9.18, 11.3, 8.18], [3.7, 8.8, 5.25], [9.67, 9.6, 0.18], [9.87, 6.59, 3.44], [3.69, 6.06, 10.21], [1.71, 4.83, 3.44], [8.38, 4.71, 10.08], [8.7, 6.36, 7.98], [9.61, 3.78, 8.0], [10.29, 11.98, 10.81], [8.02, 3.23, 0.02], [4.12, 4.94, 7.76], [9.56, 1.96, 4.08], [6.51, 10.32, 2.73], [2.01, 8.48, 3.45], [6.08, 4.21, 1.83]], "Zr": [[1.02, 8.6, 6.45], [1.3, 1.03, 6.94], [10.33, 5.27, 0.51], [10.83, 2.83, 10.76], [0.68, 3.13, 1.36], [1.67, 3.74, 6.03], [6.9, 8.77, 0.1], [11.7, 8.37, 1.92], [5.63, 3.94, 10.61], [3.46, 4.09, 0.86], [1.82, 8.47, 9.73], [6.82, 4.28, 7.42], [2.98, 1.12, 0.31], [10.77, 11.75, 5.7], [10.87, 11.32, 2.5], [4.84, 0.61, 9.96], [10.11, 2.02, 1.49], [6.7, 2.87, 4.49], [7.98, 1.61, 9.7], [1.45, 11.06, 4.53], [11.28, 5.89, 6.21], [8.14, 10.24, 5.61], [2.9, 2.05, 3.73], [4.26, 6.33, 3.29], [4.85, 10.95, 0.32], [0.94, 5.34, 10.92], [8.13, 1.34, 6.54], [11.36, 7.49, 8.89], [12.09, 10.72, 8.46], [4.42, 1.94, 6.61], [2.26, 7.3, 0.74], [5.38, 1.15, 2.48], [7.8, 12.09, 0.55], [3.25, 10.77, 7.7], [2.84, 3.07, 9.17], [5.24, 11.44, 5.14]]}}, "density": {"method": "The volume that VASP's r²SCAN gave after the learned potential's quench.", "known_error": "Against 31 measured amorphous metals it was 3% high on average, and its root-mean-square error in a change was 9%.", "g_per_cm3": 8.37}}